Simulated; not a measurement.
{"formula": "PtSeS", "space_group": "P2_1/m", "property": "effective masses", "method": {"name": "r²SCAN+rVV10 without spin–orbit coupling or phonons, as the bare bands' conductivity masses, averaged over each edge's carriers at 300 K", "program": "The DFT code and BoltzTraP2 26.3.1"}, "notes": ["The layers lie in the bc plane.", "A carrier's mass is the harmonic mean over directions.", "The distance to the next band is the least at one k-point, among the states within 0.1 eV of the edge.", "Spin–orbit coupling on its heavy atoms can change the masses markedly.", "Coordinates of k are in the reciprocal axes of the conventional cell."], "caution": "Some of these results are doubtful; see the notes after them.", "values": {"electron_mass_mₑ": 0.29, "electron_masses_by_direction_mₑ": {"along b": 0.27, "at 4° from a": 0.28, "at 4° from the normal to the ab plane": 0.33}, "electron_mass_within_layers_mₑ": 0.29, "electron_density_of_states_mass_mₑ": 0.84, "effective_density_of_conduction_states_at_300_K_per_cm3": 1.9e+19, "conduction_bottom_at": "near k = (0.3, 0.28, −0.28)", "distance_to_the_next_conduction_band_eV": 0.49, "hole_mass_mₑ": 0.82, "hole_masses_by_direction_mₑ": {"along a": 0.46, "along c": 1.3, "along b": 1.4}, "hole_mass_within_layers_mₑ": 1.4, "hole_density_of_states_mass_mₑ": 1.5, "effective_density_of_valence_states_at_300_K_per_cm3": 4.7e+19, "valence_top_at": "Γ", "distance_to_the_next_valence_band_eV": 0.94}, "structure": {"cell": {"a": 5.269, "b": 3.635, "c": 6.298, "beta": 90.3}, "sites": [["Pt", "2e", 0.0029, 0.25, 0.243], ["Se", "2e", 0.2472, 0.25, 0.5858], ["S", "2e", 0.7664, 0.25, 0.9174]], "relaxed_in": "r²SCAN+rVV10", "starting_structure": "a calculated one from the Alexandria database"}, "ground_state": {"method": "r²SCAN+rVV10", "program": "dft", "energy_above_hull_meV_per_atom": 8, "magnetic_order": "none"}, "notes_on_the_results": {"notes": ["The gap of these bands, 0.35 eV, is well under HSE06's with spin–orbit coupling, 0.73, so a light band's mass is probably too light.", "The remaining notes are on the crystal's structure and ground state.", "In r²SCAN+rVV10, a gap as narrow as this crystal's is often half the real one, or less."], "on_the_method": {"known_error": "These bands' gap is far from HSE06's, which our tests don't cover, and a light band's mass can then be off by a factor of two or more."}}, "run_times": {"this_property": ["r²SCAN+rVV10 single point with band energies, 2 runs (6 atoms, 180 k-points): 10 s (bands at 1 k-point) and 12 s (bands at 124 k-points) on 4 vCPUs (AMD EPYC).", "r²SCAN+rVV10 single point with band energies, 4 runs (6 atoms, 180 k-points): from 7 s (bands at 294 k-points) to 10 s (bands at 320 k-points) on 16 vCPUs (AMD EPYC), summing to 31 s.", "BoltzTraP2, band interpolation and Boltzmann transport (6 atoms, 3 bands, 637 irreducible k-points): 7 s on 4 vCPUs (AMD EPYC).", "Together these used 10 vCPU-minutes."]}}